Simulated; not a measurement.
{"formula": "MgNi5Zn4", "space_group": "P4/mmm", "property": "optical response and colour of a metal", "method": {"name": "r²SCAN", "program": "dft", "known_error": "In our tests on 21 metals, its reflectance near 633 nm missed the measured one by 4 percentage points in the median, but by 19 to 28 in copper, TiN and AuAl₂, and in an earlier test by 38 in VN."}, "notes": ["The spectrum is that of independent particles, without local fields or spin–orbit coupling. The free electrons' damping isn't calculated, but taken as 0.1 eV. The transitions between bands are smeared by 0.1 eV, and their lifetimes, which would smooth peaks and dips, are left out.", "A reflectance is a flat surface's at normal incidence, and the colour is that of its mirror reflection in daylight. They and ε are means over polarisations. The film is free-standing and has that mean ε, and the sunlight is AM1.5G. The sphere is far smaller than the wavelength, and a value for a range is a mean over photon energy. The dip is the lowest clear local minimum from 390 to 750 nm, and its place is only rough.", "The lowest plasmon is taken as the first energy at which ε₁ rises through zero with an ε₂ under 2, or under 5 if that zero is sharp. The strongest peak of energy loss can lie far higher. Over 8 eV ε₁ often grazes zero, so the plasmon can be many eV wide, and another zero could have counted. Its energy hasn't been tested against measurement."], "values": {"unscreened_plasma_energy_of_free_electrons_eV": 5.63, "least_unscreened_plasma_energy_over_polarisations_eV": 5.46, "polarisation_of_plasmon_and_onset": "none, as they are those of the mean ε", "lowest_plasmon_eV": 14.23, "interband_onset_eV": null, "reflectance_percent": {"450 nm": 42, "550 nm": 57, "633 nm": 62, "650 nm": 63}, "permittivity_at_633_nm": {"ε1": -8.1, "ε2": 14}, "dip_in_reflectance": {"wavelength_nm": 390, "reflectance_percent": 30}, "interband_ε2": {"0.5 eV": 47, "0.75 eV": 31, "1 eV": 26, "1.25 eV": 23, "1.5 eV": 20, "2 eV": 13, "3 eV": 6.2, "5 eV": 6.2}, "plasmonic_quality_−ε1/ε2_at_633_nm": 0.59, "colour_CIELAB": {"L*": 80, "a*": -2, "b*": 15, "C*": 15}, "sunlight_absorbed_by_an_opaque_piece_percent": 37, "daylight_through_a_10_nm_film_percent": 36, "width_of_hyperbolic_range_eV": 0.0, "absorption_of_a_small_sphere_in_water_um2_per_um3": {"400 to 700 nm": 26, "700 to 1350 nm": 5.1}, "mean_interband_ε2_from_800_to_2500_nm": 28}, "structure": {"cell": {"a": 2.759, "c": 15.721}, "sites": [["Mg", "1a", 0, 0, 0], ["Ni", "1d", 0.5, 0.5, 0.5], ["Ni", "2h", 0.5, 0.5, 0.1136], ["Ni", "2h", 0.5, 0.5, 0.306], ["Zn", "2g", 0, 0, 0.2083], ["Zn", "2g", 0, 0, 0.4029]], "relaxed_in": "r²SCAN", "starting_structure": "a calculated one from the Alexandria database"}, "ground_state": {"method": "r²SCAN", "program": "dft", "energy_above_hull_meV_per_atom": 24, "magnetic_order": "none"}, "notes_on_the_results": {"notes": ["The free electrons' plasma energy is 5.63 eV (5.5 across c and 6.0 along c). The mean ε₁ first rises through zero at 2.90 eV, but with an ε₂ of 6.4 that is too damped to count as a plasmon. The lowest zero that is sharp, or has little loss, is the plasmon at 14.23 eV.", "Up to 8 eV, the mean ε₂ of the transitions between bands has a local peak of 17 at 4.0 eV. It is already over 1 at 0.3 eV, the lowest energy that is looked at, so no onset is given. A clear window, in which it stays under 1 just above the plasmon, is looked for only where the plasmon lies under 5 eV.", "At 633 nm, depending on the polarisation, it reflects 60% across c and 66% along c, a contrast of 7 points by the unrounded values.", "Between 0.5 and 5 eV, a small sphere of it in water absorbs with its most prominent peak at 2.79 eV, where its cross-section for each volume is 39 μm² per μm³ and ε is −2.5 + 6.8i for the polarisation that absorbs most. By 5 eV that cross-section has risen further, to 86. The sphere's plasmon needs ε₁ near −3.5 and a small ε₂.", "From 3.64 eV to 4.03 eV, ε₁ is negative for one polarisation and positive for another, and that is the widest of several such stretches. But to count as hyperbolic it has to be larger in size than ε₂ in both, and no such range is 0.05 eV wide. Within that stretch it comes nearest at 3.90 eV, where ε is 7.7 + 17i across c and −4.9 + 11i along c."]}, "run_times": {"this_property": ["r²SCAN single point with independent-particle optics (10 atoms, 484 k-points, 242-point k-mesh for the optics, 140 bands, k·p interpolation between the k-points): 2.2 min on 4 vCPUs (AMD EPYC)."]}}